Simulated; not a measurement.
{"formula": "Mg4PtCu2", "space_group": "R-3m", "property": "electric field gradients and quadrupole couplings", "method": {"name": "r²SCAN", "program": "dft", "known_error": "These runs use's own PAW data, which differ from the ground state's."}, "notes": ["The gradients are for atoms at rest. Vzz is the tensor's principal value of largest size. A coupling is the size of eQVzz/h, for the isotope's tabulated quadrupole moment Q (Stone, IAEA, INDC(NDS)-0833, 2021). A site's number counts its element's sites in the structure's order.", "Spin–orbit coupling is left out, which can move the gradients at and beside Pt. In our tests it moved some heavy elements' by next to nothing, and Bi's in Bi₂Se₃ by over half.", "We haven't compared a gradient at Pt with measurement, so the known error doesn't cover it."], "caution": "Some of these results are doubtful; see the notes after them.", "values": {"sites": {"Mg1": {"Vzz_1e21_V_per_m2": -2.07, "asymmetry": 0.0, "isotope": "25Mg", "quadrupole_coupling_size_MHz": 9.95, "highest_NQR_line_MHz": 2.98}, "Mg2": {"Vzz_1e21_V_per_m2": 1.95, "asymmetry": 0.0, "isotope": "25Mg", "quadrupole_coupling_size_MHz": 9.37, "highest_NQR_line_MHz": 2.81}, "Pt": {"Vzz_1e21_V_per_m2": -2.37, "asymmetry": 0.0, "Vzz_axis": "along c (towards a neighbouring Mg)"}, "Cu": {"Vzz_1e21_V_per_m2": -0.86, "asymmetry": 0.0, "isotope": "63Cu", "quadrupole_coupling_size_MHz": 4.55, "highest_NQR_line_MHz": 2.27}}}, "structure": {"cell": {"a": 4.408, "c": 21.298}, "sites": [["Mg", "6c", 0, 0, 0.1279], ["Mg", "6c", 0, 0, 0.3789], ["Pt", "3a", 0, 0, 0], ["Cu", "6c", 0, 0, 0.256]], "relaxed_in": "r²SCAN", "starting_structure": "a calculated one from the Alexandria database"}, "ground_state": {"method": "r²SCAN", "program": "dft", "energy_above_hull_meV_per_atom": 106, "magnetic_order": "none"}, "notes_on_the_results": {"notes": ["At Pt, a coarser mesh of k-points changes the gradient by 22%.", "By Löwdin's projections in the DFT code, Pt's d orbitals hold 9.46 electrons, and dxy + dx²−y² − (dxz + dyz)/2 − dz² is +0.02, with z along the axis of Vzz. These counts move charge from anions to cations, so they compare only between sites with like neighbours, and to about 0.03 electron. A positive imbalance makes Vzz more positive, but uneven p orbitals, which aren't counted, often outweigh it.", "The gradient at Pt is what is left of large parts that cancel.", "At Mg1, Mg2 and Cu, a coarser mesh of k-points may change the gradient by up to a quarter, or by 0.04 × 10²¹ V/m² where it is small."]}, "run_times": {"this_property": ["r²SCAN single point with electric field gradients (7 atoms, 4,000 k-points): 43 s on 4 vCPUs (Intel Xeon).", "r²SCAN single point with electric field gradients on a coarser k-mesh as a check (7 atoms, 1,728 k-points): 25 s on 4 vCPUs (Intel Xeon).", "r²SCAN single point (7 atoms, 864 k-points): 24 s on 4 vCPUs (Intel Xeon).", "Together these used 6.1 vCPU-minutes."]}}